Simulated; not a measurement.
{"formula": "YCuP2", "space_group": "P4/nmm", "property": "plasma frequency and Fermi velocity", "method": {"name": "r²SCAN", "program": "The DFT code and BoltzTraP2 26.3.1", "known_error": "In our tests on 28 metals, its plasma frequencies missed the measured ones by 13% in the median and were mostly too high, most of all in the magnets Fe and FeSn, at 1.7 and 2.6 times the measured."}, "notes": ["BoltzTraP2 interpolated the bands from 6500 irreducible k-points. The sums over the Fermi surface are at 300 K, without spin–orbit coupling. The plasma frequency is Drude's, unscreened. All electrons are taken to have one mean free path λ, which isn't calculated. Correlations that make electrons heavier are left out.", "The remaining notes are on the crystal's structure and ground state.", "A real form can lie above another if it is made at high pressure or temperature. DFT can also misrank two forms, as r²SCAN puts rutile above anatase, and hcp Co above bcc."], "caution": "The crystal's structure or ground state is in some doubt; see the notes after the results.", "structure": {"origin_choice": 2, "cell": {"a": 3.716, "c": 9.772}, "sites": [["Y", "2c", 0.25, 0.25, 0.2688], ["Cu", "2a", 0.75, 0.25, 0], ["P", "2b", 0.75, 0.25, 0.5], ["P", "2c", 0.25, 0.25, 0.8478]], "relaxed_in": "r²SCAN", "starting_structure": "a measured one from the Crystallography Open Database"}, "values": {"plasma_frequency_eV": 5.26, "rms_fermi_velocity_1e5_m_per_s": 9.86, "resistivity_times_mean_free_path_1e-16_ohm_m2": 19.3, "lowest_plasma_frequency_eV": 1.2, "highest_plasma_frequency_eV": 6.38, "resistivity_times_mean_free_path_along_best_axis_1e-16_ohm_m2": 13.1, "resistivity_times_mean_free_path_along_worst_axis_1e-16_ohm_m2": 293}, "ground_state": {"method": "r²SCAN", "program": "dft", "energy_above_hull_meV_per_atom": 29, "magnetic_order": "none"}, "notes_on_the_results": {"notes": ["The plasma frequency is 6.38 eV in the ab plane and 1.20 along c, with a root mean square of 5.26.", "The resistivity times λ is 13.1 × 10⁻¹⁶ Ω m² in the ab plane and 293 along c, with a harmonic mean of 19.3.", "The remaining notes are on the crystal's structure and ground state.", "The crystal's relaxation began in space group Cmme with 8 atoms in the primitive cell, and ended within 0.03 Å of the higher symmetry of space group P4/nmm.", "Another structure of this formula, one built by analogy in space group Pnma, lies 18 meV per atom below the crystal."]}, "run_times": {"this_property": ["r²SCAN single point with band energies, 2 runs (8 atoms, 324 k-points): 12 s (bands at 72 k-points) and 14 s (bands at 164 k-points) on 4 vCPUs (AMD EPYC).", "r²SCAN single point with band energies, 13 runs (8 atoms, 324 k-points): from 7 s (bands at 320 k-points) to 21 s (bands at 1,625 k-points) on 16 vCPUs (AMD EPYC), summing to 2.9 min.", "BoltzTraP2, band interpolation and Boltzmann transport, 5 runs (8 atoms, 4 bands): from 5 s (72 irreducible k-points) to 36 s (2,394 irreducible k-points) on 4 vCPUs (AMD EPYC), summing to 66 s.", "BoltzTraP2, band interpolation and Boltzmann transport (8 atoms, 4 bands, 6,500 irreducible k-points): 3.0 min on 32 vCPUs (AMD EPYC).", "Together these used 2.5 vCPU-hours."]}}